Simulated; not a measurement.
{"formula": "CaZnCoF6", "space_group": "P-31c", "property": "magnetic ground state among collinear orders", "method": {"name": "r²SCAN+U (U = 2.3 eV on Co)", "program": "dft", "known_error": "On oxides and halides with a U in our tests, it told rightly whether a magnet has a net moment or is an antiferromagnet in 158 of 184, missed measured ordered moments by 0.3 μB on average, and gave an order to 10 of 11 that really have none. Its competing phases and elements may have used one too. Put on one zero, their energies agreed within 0.13 meV per atom in nine of ten, but about one magnetic run in fifty ended in another state."}, "notes": ["The moments are spins alone, and a site's is that within a sphere whose radius is about 0.4 of its atom's shortest bond.", "This is the lowest state found from seven collinear starts.", "In our tests on five chlorides and bromides, the gap in r²SCAN with a U was up to 1.5 eV too narrow. We have tested no fluoride, whose gap may be several eV too narrow."], "caution": "Some of these results are doubtful; see the notes after them.", "structure": {"cell": {"a": 5.285, "c": 9.688}, "sites": [["Ca", "2b", 0, 0, 0], ["Zn", "2c", "1/3", "2/3", 0.25], ["Co", "2d", "2/3", "1/3", 0.25], ["F", "12i", -0.0019, 0.3484, 0.6376]], "relaxed_in": "r²SCAN+U (U = 2.3 eV on Co)", "starting_structure": "a calculated one from the Alexandria database"}, "values": {"magnetic_order": "ferromagnetic", "kind_of_order_is_decided_in_this_method": false, "net_moment_μB_per_formula_unit": 3.0, "magnetisation_T": 0.3, "site_moments_μB": {"Co": 2.65}}, "ground_state": {"method": "r²SCAN+U", "program": "dft", "energy_above_hull_meV_per_atom": 22}, "notes_on_the_results": {"notes": ["The lowest orders that were compared lie within 1 meV per magnetic atom of each other, so in this method the crystal would order only below about 10 K, if at all, unless other pairs of spins couple more strongly.", "The magnetic order is undecided, since the lowest states are too close to rank with confidence. One of them has opposed spins and no net moment, and the values are for another.", "The electrons with a U may settle in several states, and this is the lowest that a search found in this cell."]}}